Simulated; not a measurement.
{"formula": "MgMnP4O12", "space_group": "C2/c", "property": "magnetic ground state among collinear orders", "method": {"name": "r²SCAN+U (U = 1.7 eV on Mn)", "program": "dft", "known_error": "On oxides and halides with a U in our tests, it told rightly whether a magnet has a net moment or is an antiferromagnet in 158 of 184, missed measured ordered moments by 0.3 μB on average, and gave an order to 10 of 11 that really have none. Its competing phases and elements may have used one too. Put on one zero, their energies agreed within 0.13 meV per atom in nine of ten, but about one magnetic run in fifty ended in another state."}, "notes": ["The moments are spins alone, and a site's is that within a sphere whose radius is about 0.4 of its atom's shortest bond.", "In our tests on oxides of divalent Mn or Ni, the gap in r²SCAN with a U was mostly too narrow, by up to 1.8 eV."], "caution": "Some of these results are doubtful; see the notes after them.", "values": {"magnetic_order": "antiferromagnetic", "kind_of_order_is_decided_in_this_method": true, "net_moment_μB_per_formula_unit": 0.0, "site_moments_μB": {"Mn": [4.22, -4.22]}, "list_of_orders": [{"order": "spins opposed in none of the Mn–Mn pairs at 5.63 Å, all at 6.60 Å and all at 7.28 Å", "energy_meV_per_magnetic_atom": -1.6}, {"order": "the ground state's order (spins opposed in all of the Mn–Mn pairs at 5.63 Å, all at 6.60 Å and none at 7.28 Å)", "energy_meV_per_magnetic_atom": -1.6}, {"order": "spins opposed in half of the Mn–Mn pairs at 5.63 Å, half at 6.60 Å and none at 7.28 Å", "energy_meV_per_magnetic_atom": -0.8}, {"order": "spins opposed in half of the Mn–Mn pairs at 5.63 Å, half at 6.60 Å and all at 7.28 Å", "energy_meV_per_magnetic_atom": -0.8}, {"order": "parallel spins", "energy_meV_per_magnetic_atom": 0}]}, "structure": {"cell": {"a": 11.94, "b": 8.323, "c": 10.236, "beta": 119.55}, "sites": [["Mg", "4e", 0, 0.546, 0.25], ["Mn", "4c", 0.25, 0.25, 0], ["P", "8f", 0.0098, 0.2404, 0.4796], ["P", "8f", 0.1966, 0.0107, 0.6925], ["O", "8f", 0.0281, 0.378, 0.4025], ["O", "8f", 0.0416, 0.2669, 0.9139], ["O", "8f", 0.0785, 0.1095, 0.1434], ["O", "8f", 0.1433, 0.1463, 0.5652], ["O", "8f", 0.1987, 0.4273, 0.8228], ["O", "8f", 0.2285, 0.077, 0.84]], "relaxed_in": "r²SCAN+U (U = 1.7 eV on Mn)", "starting_structure": "a calculated one from the Materials Project"}, "ground_state": {"method": "r²SCAN+U", "program": "dft", "energy_above_hull_meV_per_atom": 5}, "notes_on_the_results": {"notes": ["By their coarse meshes of k-points, the list's energies can be several meV off.", "Spins are opposed in all of the Mn–Mn pairs at 5.63 Å and in all at 6.60 Å. The spins form alternating (001) layers, 4.5 Å apart.", "This is the lowest state found from six collinear starts. The list's distances and energies, per Mn, are from rougher runs with fewer k-points, on the structure relaxed from parallel spins. With the full k-points, and relaxed only where that promised a gain, this state lies 1.6 meV per Mn below parallel spins. Relaxing this order promised next to no gain, so its structure is the one to which the parallel start relaxed. The list leaves out further states, from 0.0 up."]}}